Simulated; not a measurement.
{"formula": "NaCl3", "space_group": "Pnma", "property": "Seebeck coefficient against doping and temperature", "of": {"carriers": "electrons"}, "method": {"name": "Boltzmann equation at a constant relaxation time, on r²SCAN's bands with spin–orbit coupling", "program": "The DFT code and BoltzTraP2 26.3.1", "known_error": "In our only tests with gaps over 1 eV in r²SCAN, on three oxides and TiCoSb, whose gaps reach 2.2 eV, it fell short of all 14 measured coefficients, typically by a third. Our checks add no k-points between the lines that a note describes, so a value can occasionally be off by several times what they show, above all where many bands cross near an edge, as in a supercell."}, "notes": ["Each mass is that of one parabolic band with as many electrons and the same conductivity or Seebeck coefficient.", "The values without an axis are for grains of all orientations side by side.", "While one sign of carrier conducts, the coefficient depends on how the relaxation time changes with energy, and not on its length. The second set of values has scattering in proportion to the density of states, which in doped crystals missed measurements by more, nearly always falling short, and sometimes had the wrong sign.", "Doping only moves the Fermi level in the static crystal's bands, which is crude at 10²¹ per cm³. Phonon drag and polarons are left out, and whether the crystal can be so doped or so heated isn't calculated.", "The remaining notes are on the crystal's structure and ground state.", "DFT overbinds the Cl₃⁻ ion. In our test of the free ion, Cl⁻ and Cl₂ bind by 1.07 eV in CCSD(T), but by 1.50 in r²SCAN and 1.29 in HSE06. So a crystal that holds it can seem more stable than it is, by about that difference for each ion. In our tests on three salts of Br₃⁻ and I₃⁻, which are measured from the solid halogens, r²SCAN and HSE06 differed by under 0.1 eV, against 0.6 to 0.7 for those of F₃⁻.", "The gap of a halide in r²SCAN is typically 25 to 35% too narrow, by our tests."], "caution": "Some of these results are doubtful; see the notes after them.", "values": {"net_doping_per_cm3": [1e+18, 1e+19, 1e+20, 1e+21], "seebeck_coefficient_microvolt_per_K": {"300 K": [-738, -540, -343, -155], "600 K": [-800, -601, -403, -204], "900 K": [-824, -625, -426, -226]}, "seebeck_coefficient_with_scattering_by_density_of_states_microvolt_per_K": {"300 K": [-665, -467, -272, -103], "600 K": [-759, -560, -362, -170], "900 K": [-798, -600, -402, -204]}, "seebeck_coefficient_by_axis_microvolt_per_K": {"a": {"300 K": [-746, -547, -350, -162], "600 K": [-806, -608, -409, -211], "900 K": [-828, -630, -431, -231]}, "b": {"300 K": [-732, -534, -337, -145], "600 K": [-785, -586, -388, -188], "900 K": [-808, -610, -411, -210]}, "c": {"300 K": [-731, -533, -336, -149], "600 K": [-795, -597, -398, -201], "900 K": [-821, -623, -424, -224]}}, "conductivity_over_relaxation_time_1e18_per_ohm_m_s": {"300 K": [0.0073, 0.073, 0.72, 6.3], "600 K": [0.0045, 0.045, 0.45, 4.1], "900 K": [0.0032, 0.032, 0.31, 2.9]}, "conductivity_over_relaxation_time_by_axis_1e18_per_ohm_m_s": {"a": {"300 K": [0.011, 0.11, 1.0, 9.3], "600 K": [0.0069, 0.069, 0.68, 6.3], "900 K": [0.0049, 0.049, 0.49, 4.6]}, "b": {"300 K": [0.0028, 0.028, 0.28, 2.4], "600 K": [0.0016, 0.016, 0.16, 1.4], "900 K": [0.001, 0.01, 0.1, 0.93]}, "c": {"300 K": [0.0086, 0.086, 0.84, 7.2], "600 K": [0.0051, 0.051, 0.5, 4.5], "900 K": [0.0035, 0.035, 0.35, 3.2]}}, "fermi_level_above_the_conduction_band_bottom_eV": {"300 K": [-0.16, -0.1, -0.04, 0.03], "600 K": [-0.38, -0.27, -0.15, -0.02], "900 K": [-0.62, -0.45, -0.27, -0.08]}, "conductivity_mass_in_electron_masses": {"300 K": [3.9, 3.9, 3.9, 4.5], "600 K": [6.2, 6.2, 6.3, 6.9], "900 K": [8.9, 8.9, 9.0, 9.7]}, "seebeck_mass_in_electron_masses": {"300 K": [6.7, 6.7, 6.7, 6.4], "600 K": [5.3, 5.3, 5.3, 5.0], "900 K": [4.3, 4.3, 4.3, 4.0]}, "highest_power_factor_over_relaxation_time_1e10_W_per_m_K2_s": {"300 K": 15, "600 K": 17, "900 K": 15}, "doping_at_that_power_factor_per_cm3": {"300 K": 7e+20, "600 K": 1e+21, "900 K": 1e+21}, "seebeck_coefficient_at_that_power_factor_microvolt_per_K": {"300 K": -179, "600 K": -204, "900 K": -226}, "gap_of_these_bands_eV": 2.92}, "structure": {"cell": {"a": 8.424, "b": 5.596, "c": 8.096}, "sites": [["Na", "4c", 0.1832, 0.25, 0.0594], ["Cl", "4c", 0.1219, 0.25, 0.552], ["Cl", "4c", 0.3592, 0.25, 0.363], ["Cl", "4c", 0.417, 0.25, 0.7919]], "relaxed_in": "r²SCAN", "starting_structure": "a calculated one from the Open Quantum Materials Database"}, "ground_state": {"method": "r²SCAN", "program": "dft", "energy_above_hull_meV_per_atom": 72, "magnetic_order": "none"}, "notes_on_the_results": {"notes": ["The bands have a gap of 2.92 eV, against a gap of 2.93 eV without spin–orbit coupling.", "Within 0.3 eV of their bottom, the conduction bands have minima at the zone-boundary point k = (0, 0, 0.5) (one valley, shared by 2 bands), at the zone-boundary point k = (0.5, 0, 0) (one valley, 0.03 eV higher), at a point near k = (0.37, 0.03, 0.12) (2 valleys, 0.14 eV higher), at the zone-boundary point k = (0.5, 0, 0) (one valley, 0.15 eV higher) and further off at other points. Here k is in the reciprocal axes of the conventional cell. Valleys with a barrier of under 15 meV between them count as one. Where two bands cross, the interpolation can make the crossing look like a valley.", "The sums count the calculated bands' states within 1.2 eV of the band edges, with BoltzTraP2's limit on the Fermi function's argument (fd._FD_XMAX) set to 60. For the second set, our script finds the mean squared velocity at each energy in bins of 0.005 meV, on up to eight randomly shifted k-meshes.", "BoltzTraP2 interpolated the bands from 224 k-points that symmetry leaves distinct, and misses further points near the edges by about 1 meV. The crystal's lattice planes lie up to 8.4 Å apart, so each k-point near a band edge was put on a line of 12 across the zone, at right angles to those planes. As a check, the sums were repeated with lines of half as many, and with a Fourier series that is smoother from one line to the next, each time with other random shifts. That changes the given tables of Seebeck coefficients and conductivities by 3% or less, with a coefficient's size taken as at least 86 μV/K and at most 500.", "The highest power factor is sought among the dopings of 10¹⁷ to 10²¹ per cm³ that give the coefficient the carriers' own sign, and leave the Fermi level within 0.5 eV of the gap. At 600 and 900 K it is still rising at one of those limits.", "The remaining notes are on the crystal's structure and ground state.", "Another structure of this formula, one from OQMD in space group R-3m, lies 13 meV per atom below the crystal."]}, "run_times": {"this_property": ["r²SCAN+SOC single point with band energies, 2 runs (16 atoms, 24 k-points): 14 s (bands at 75 k-points) and 21 s (bands at 30 k-points) on 16 vCPUs.", "r²SCAN+SOC single point with band energies (16 atoms, 24 k-points, bands at 157 k-points): 90 s on 16 vCPUs (Intel Xeon).", "BoltzTraP2, band interpolation and Boltzmann transport, 3 runs (16 atoms, 20 bands): from 29 s (224 irreducible k-points) to 37 s (119 irreducible k-points) on 4 vCPUs (Intel Xeon), summing to 1.7 min.", "BoltzTraP2, band interpolation and search for valleys (16 atoms, 20 bands, 73 irreducible k-points): 3 s on 4 vCPUs (AMD EPYC).", "Together these used 40 vCPU-minutes."]}}